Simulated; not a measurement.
{"formula": "Rh3Sb", "space_group": "Pm-3m", "property": "relaxed structure and formation energy", "method": {"name": "r²SCAN", "program": "dft", "known_error": "On compounds other than oxides and halides in our tests, it missed measured formation enthalpies by 0.06 eV per atom and volumes by 1.6% on average. Its competing phases and elements may have used any of our builds. Put on one zero, their energies agreed within 0.13 meV per atom in nine of ten, but about one magnetic run in fifty ended in another state."}, "notes": ["A learned potential took the relaxation's first steps, and DFT finished it. No distortion of lower symmetry was looked for, except any that an order of spins or orbitals brings, so the crystal may be unstable against one.", "The values with spin–orbit coupling rest on a further run, with no atom moved. All the others leave it out.", "The hull is built from a list of measured and predicted phases of these elements, in the same method. Most of those were relaxed by a learned potential and then loosely by DFT, which in a few left the potential's cell as it was.", "In our tests the cohesive energies of 22 transition metals missed by 0.4 eV per atom on average, and a compound carries its elements' errors in proportion.", "The states at the Fermi level are averaged over about 0.1 eV.", "The formation energy is relative to fcc Rh and rhombohedral Sb.", "Our list of phases has no other structure of this formula, so none was compared.", "The relaxed crystal is itself among the listed phases, one from the Materials Project."], "values": {"formation_energy_eV_per_atom": -0.272, "energy_above_hull_meV_per_atom": 9, "cohesive_energy_eV_per_atom": 4.99, "band_gap_eV": 0.0, "states_at_fermi_level_per_eV_per_atom": 0.38, "unenhanced_sommerfeld_coefficient_mJ_per_K2_per_mol_of_atoms": 0.9, "density_g_per_cm3": 11.81, "volume_Å3_per_atom": 15.13, "magnetic_order": "none", "formation_energy_with_spin_orbit_eV_per_atom": -0.264, "band_gap_with_spin_orbit_eV": 0.0, "states_at_fermi_level_with_spin_orbit_per_eV_per_atom": 0.39, "dimensions_of_bonding": 3, "is_polar": false, "nearest_neighbours_Å": {"Rh–Rh": 2.78, "Rh–Sb": 2.78}, "neighbours": {"Rh": "8 Rh at 2.78 Å and 4 Sb at 2.78 Å [cuboctahedron]", "Sb": "12 Rh at 2.78 Å [cuboctahedron]"}, "shortest_distances_of_other_pairs_Å": {"Sb–Sb": 3.93}, "lowest_mixture_of_other_formulas": [{"formula": "Rh3Sb2", "space_group": "Cmcm", "share_of_atoms": 0.625, "formation_energy_eV_per_atom": -0.449, "structure_is_from": "our own calculations"}, {"formula": "Rh", "share_of_atoms": 0.375}], "energy_above_that_mixture_meV_per_atom": 9}, "structure": {"cell": {"a": 3.926}, "sites": [["Rh", "3c", 0, 0.5, 0.5], ["Sb", "1a", 0, 0, 0]], "relaxed_in": "r²SCAN", "before_relaxation": {"source": "a calculated one from the Materials Project", "space_group": "Pm-3m", "cell": {"a": 3.929}, "sites": [["Rh", "3c", 0, 0.5, 0.5], ["Sb", "1a", 0, 0, 0]]}}, "notes_on_the_results": {"notes": ["No lower state came from starting with parallel spins."]}, "run_times": {"relaxation_and_ground_state": ["r²SCAN single point, 4 runs (4 atoms): from 4 s (500 k-points, light settings) to 7 s (128 k-points, spin-polarised) on 4 vCPUs (AMD EPYC), summing to 22 s.", "r²SCAN relaxation, 2 runs (4 atoms, 4 steps): 9 s (686 k-points) and 14 s (3,456 k-points) on 4 vCPUs (AMD EPYC).", "r²SCAN single point with band energies (4 atoms, 686 k-points, bands at 140 k-points): 8 s on 4 vCPUs (AMD EPYC).", "r²SCAN single point with density of states (4 atoms, 2,916 k-points): 9 s on 4 vCPUs (AMD EPYC).", "r²SCAN+SOC single point with density of states (4 atoms, 2,916 k-points): 14 s on 16 vCPUs (AMD EPYC).", "Together these used 7.9 vCPU-minutes."]}}